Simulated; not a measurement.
{"material": "amorphous Ta₅₁Si₃₄Hf₁₅ oxide", "nominal_atomic_percent": {"Hf": 4.61, "O": 69.28, "Si": 10.45, "Ta": 15.67}, "how_its_cells_were_made": "The learned potential PET-MAD-S 1.6 cooled 6 melts of about 102 atoms (starting temperature 4300 to 4500 K) at 95 to 99 K/ps, with its pressure corrected to DFT's, to 45% of their starting temperature, and then to 300 K in a few ps. VASP, in r²SCAN+rVV10 without spin, then relaxed each glass's atoms and volume at 0 K. Springs kept the hot anions from pairing. So fast a quench leaves more disorder than a real glass has, and the composition may really crystallise or unmix.", "cells": 6, "density": {"method": "The volume that VASP's r²SCAN+rVV10 gave after the learned potential's quench.", "known_error": "It was 4% from the measured density (root mean square) in 45 oxide glasses and dense films.", "g_per_cm3": 5.9}, "thermal_conductivity": {"method": "Calculated by the harmonic theory of Allen and Feldman, in r²SCAN+rVV10 without spin, by our plane-wave PAW DFT code. That relaxed each cell's atoms again at its volume, to 0.003 eV/Å, and found its force constants by perturbation theory, at 500 eV and Γ. They were interpolated to 4×4×4 wavevectors, with the long-ranged forces of the Born charges. A mode's diffusivity sums its couplings to the others by the heat flux, and we gave that sum's delta function a Gaussian's standard deviation of 1.2 meV, which is four spacings of the lower half of the modes. The modes have Bose–Einstein statistics, and the structure is frozen at every temperature. Anharmonicity, the long free paths of sound waves, any electrons' heat and a film's interfaces are left out.", "known_error": "It usually reads low, and it failed its check on films. For about 55 bulk oxide glasses at room temperature, it gave a median 0.8 of the measured value, and 0.65 to 1.1 for eight in ten. About a quarter of those were measured as diffusivities, which we multiplied by our own heat capacities. For 19 oxide and nitride films the median was 0.8 too, but that range was 0.5 to 1.6, and it predicted the changes between one laboratory's films no better than assuming none. In–Zn and In–Ga–Zn oxides read 0.45 to 0.75, and no oxide of Hf or Zr could be checked. Other temperatures are nearly unchecked, and the cold values can be much lower still, as Si₃N₄'s was at 100 K.", "numerical_tests": "In tests on three to fourteen oxide cells each, other k-points, a higher cutoff or HSE06 moved the value at 300 K by under 2%. Twice the atoms moved Al₂O₃'s by 2%, and SiO₂'s by −1 ± 8%. VASP's force constants, with our own sum, agreed within 3% in two cells.", "cautions": ["Some of these results are doubtful; see the notes after them."], "at_300_k_w_per_m_k": 0.629, "its_standard_error_over_the_cells": 0.01, "by_cell_at_300_k_w_per_m_k": {"1": 0.56, "2": 0.651, "3": 0.65, "4": 0.648, "5": 0.625, "6": 0.64}, "thermal_diffusivity_at_300_k_mm2_per_s": 0.312, "by_temperature_w_per_m_k": {"100 K": 0.346, "150 K": 0.455, "200 K": 0.53, "250 K": 0.586, "300 K": 0.629, "400 K": 0.689, "500 K": 0.726, "600 K": 0.75}, "notes_on_the_results": {"cautions": ["In cells 3, 4 and 5, some interpolated modes away from Γ are imaginary, and are left out."]}}, "minimum_thermal_conductivity": {"method": "Cahill and Pohl's formula, for comparison, with the speeds of sound from Voigt's averages of VASP's r²SCAN+rVV10 elastic constants. For those a learned potential proposed how the ions follow a strain.", "known_error": "For about 75 oxides and nitrides, the value at 300 K was a median 1.0 times the measured one, and 0.7 to 1.6 for eight in ten. Such cells' Young's moduli average about a fifth under the measured ones, so the speeds are probably a tenth low.", "longitudinal_and_transverse_speeds_km_per_s": [4.14, 2.23], "at_300_k_w_per_m_k": 0.76, "at_high_temperature_w_per_m_k": 0.82}, "thermodynamics": {"method": "Our harmonic sums over the same r²SCAN+rVV10 modes of our DFT code, at constant volume.", "known_error": "They weren't checked against measurements. They leave out anharmonicity, expansion, the glass transition and the configurational entropy.", "heat_capacity_j_per_g_k": {"100 K": 0.145, "150 K": 0.213, "200 K": 0.266, "250 K": 0.309, "300 K": 0.342, "400 K": 0.389, "500 K": 0.418, "600 K": 0.437}, "vibrational_entropy_at_300_k_j_per_k_and_mole_of_atoms": 18.8, "zero_point_energy_mev_per_atom": 81.3}, "vibrations": {"method": "Our sums over the same harmonic r²SCAN+rVV10 modes and Allen–Feldman diffusivities of our DFT code, with the cells pooled. A participation ratio is 1 where all atoms share a mode's energy equally.", "known_error": "They weren't checked against measurements. In four cells of various glasses, VASP's wavenumbers agreed within about 5 cm⁻¹ (root mean square). So small a cell describes the lowest band poorly, and overstates a localised mode's participation ratio.", "columns": ["per cent of the modes", "their mean diffusivity in mm²/s", "per cent of the conductivity at 300 K", "their mean participation ratio at Γ", "per cent of the infrared intensity at Γ, by the Born charges of every cell"], "by_wavenumber_per_cm": {"0 to 100": [10.2, 0.568, 26.7, 0.24, 0.5], "100 to 200": [15.8, 0.363, 25.4, 0.36, 3.0], "200 to 300": [15.0, 0.302, 18.6, 0.39, 8.4], "300 to 400": [13.7, 0.253, 12.8, 0.34, 9.3], "400 to 500": [10.1, 0.169, 5.5, 0.25, 8.6], "500 to 600": [7.8, 0.121, 2.5, 0.17, 9.1], "600 to 700": [6.4, 0.187, 2.6, 0.16, 17.0], "700 to 800": [5.0, 0.267, 2.3, 0.17, 12.0], "800 to 900": [4.6, 0.252, 1.6, 0.16, 10.3], "900 to 1000": [4.8, 0.21, 1.1, 0.15, 10.1], "1000 to 1100": [4.5, 0.225, 0.8, 0.13, 8.2], "1100 to 1200": [1.7, 0.123, 0.1, 0.07, 3.0], "1200 to 1300": [0.3, 0.04, 0.0, 0.03, 0.5]}}, "dielectric_response": {"method": "Perturbation theory in r²SCAN+rVV10 by our DFT code, on a shifted 2×2×2 mesh, with the ions' part from the harmonic modes at Γ. One soft mode can dominate that part in a cell, so these are medians over every cell.", "known_error": "These weren't themselves checked against measurements. In 356 oxide cells both constants were a median 2% above those of a method in VASP, whose static constant erred by about 25% against measured oxides. That one was 1.6 to 1.8 times too high for five of nine films with much La or Zr, and only 0.4 to 0.6 of the four highest measured constants, those of Nb₂O₅, SrTa₂O₆, LaLuO₃ and a bismuth borate.", "electronic_dielectric_constant": 3.44, "static_dielectric_constant": 12.6, "mean_born_charges_e": {"Hf": 4.88, "O": -2.18, "Si": 3.75, "Ta": 5.67}}, "run_times": ["r²SCAN+rVV10 relaxation, perturbation theory with a field and Allen–Feldman sums in our DFT code, 6 runs (101 to 104 atoms): 563 to 739 s each on 16 vCPUs (AMD EPYC)."]}